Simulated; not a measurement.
{"formula": "CdGaSbSe", "space_group": "R3m", "property": "point defect", "of": {"defect": "Sb on Se's site"}, "method": {"name": "DD-RSH-CAM supercell at one k-point, with the atoms held where r²SCAN+rVV10 left them after a search in PBEsol, and corrected for its size", "program": "VASP 6.6.1, with our DFT code for the band gap and the permittivities, and pydefect 0.10.1 for the correction"}, "notes": ["Charges from +1 to −1 were calculated, in a supercell of 48 atoms whose images lie 11.4 Å apart. There, at one mean-value k-point, away from Γ, VASP relaxed eight defect structures with PBEsol, and then, with r²SCAN+rVV10, the best at each charge that the defect held. A relaxation stops, often at its first step in the second functional, once it is predicted to gain under 4 meV more in the first or 8 meV in the second, and that gain is counted. One that runs out of steps may have up to 50 meV left. The size correction (after Kumagai and Oba) uses a static permittivity of 12.5 to 12.9 by axis.", "Only the nearest neighbours are listed, so longer bonds may be left out.", "The remaining notes are on the crystal's structure and ground state.", "Without spin–orbit coupling, a narrow gap in r²SCAN+rVV10 of a compound of Sb, Te, Hg or Tl can be too wide as well as too narrow.", "With spin–orbit coupling a gap in r²SCAN+rVV10 is usually too narrow, so it needn't be nearer the real one than the gap without."], "caution": "Some of these results are doubtful; see the notes after them.", "values": {"host_band_gap_eV": 1.14, "stable_charges": [0, -1], "transition_levels": [{"charges": "0/-1", "above_valence_band_eV": null, "below_conduction_band_eV": null}]}, "structure": {"cell": {"a": 4.305, "c": 21.238}, "sites": [["Cd", "3a", 0, 0, 0], ["Ga", "3a", 0, 0, 0.4956], ["Sb", "3a", 0, 0, 0.8692], ["Se", "3a", 0, 0, 0.3799]], "relaxed_in": "r²SCAN+rVV10", "starting_structure": "a guess, made by putting other elements into a structure that a learned potential had relaxed, and scaling its cell"}, "ground_state": {"method": "r²SCAN+rVV10", "program": "our DFT code", "energy_above_hull_meV_per_atom": 13, "magnetic_order": "none"}, "notes_on_the_results": {"notes": ["VASP then ran DD-RSH-CAM on two of the defect's structures and on the perfect cell, with the atoms held. Those are the states that were stable in r²SCAN or might become so, and the hybrid hasn't tested any other charge. The valence-band top is the perfect cell's highest level, moved by r²SCAN's step from its k-point to the true top, and the gap of 1.1 eV is DD-RSH-CAM's by our DFT code. These values leave out spin–orbit coupling, which narrows the ground state's gap by 0.20 eV. DD-RSH-CAM's share of exact exchange falls from 100% at short range to 10% at long range, which is the inverse of the crystal's electronic permittivity, and is half way between at 0.4 Å.", "A carrier is widely spread in the hybrid. In so small a cell its exchange with itself and the size correction then make its level too deep, so that isn't settled. In our tests such acceptors came out 0.15 to 0.35 eV deeper than measured.", "As the Fermi level rises through the gap, the defect's charge goes from 0 to −1. (0/−1) isn't settled, and came out 0.15 eV above the valence-band top and 0.99 eV below the conduction-band bottom. No positive state was found to be stable in the gap.", "Counting from the valence-band top, the study from r²SCAN+rVV10's energies, in HSE06's gap of 1.0 eV, has (0/−1) shallow, about 0.026 eV from the valence-band top by a hydrogen-like model.", "At a charge of −1, it has 1 Ga at 2.54 Å and 3 Cd at 2.71 Å, where Se had 1 Ga at 2.46 Å and 3 Cd at 2.68 Å. At a charge of 0, with one unpaired electron and 36% of the atoms' spin on three Sb, it has 1 Ga at 2.56 Å and 3 Cd at 2.71 to 2.74 Å, where Se had 1 Ga at 2.46 Å and 3 Cd at 2.68 Å.", "At a charge of 0 a carrier has a wide orbital, which in so small a cell gains up to 0.16 eV too much by exchange with itself, so it may be bound that much less."], "on_the_method": {"known_error": "This sort of defect wasn't checked systematically, but donors' levels deeper than 0.1 eV were 0.4 eV from measured ones on average, and anion vacancies' 0.2 eV."}}, "run_times": {"this_property": ["Our DFT code, r²SCAN DFPT permittivity and Born charges with their ground state (4 atoms, 392 k-points, further k-points of its own for the field's response): 45 s on 16 vCPUs (AMD EPYC).", "Our DFT code, RPA@r²SCAN dielectric matrix at one q-point with its ground state (4 atoms, 4 k-points, 1,020 empty bands, 150 eV screening cutoff): 5 s on 16 vCPUs (AMD EPYC).", "Our DFT code, DD-RSH-CAM single point (4 atoms, 196 k-points): 53 s on 16 vCPUs (AMD EPYC).", "Our DFT code, DD-RSH-CAM's screened stand-in single point with band energies (4 atoms, 196 k-points, bands at 3 k-points): 56 s on 16 vCPUs (AMD EPYC).", "Our DFT code, r²SCAN single point, 2 runs (4 atoms): 6 s (108 k-points) and 8 s (392 k-points) on 4 vCPUs (AMD EPYC).", "Our DFT code, r²SCAN single point with band energies, 4 runs (4 atoms, 196 k-points): from 7 s (bands at 21 k-points) to 24 s (bands at 150 k-points) on 4 vCPUs (AMD EPYC), summing to 47 s.", "Our DFT code, HSE06 single point with band energies (4 atoms, 196 k-points, bands at 3 k-points): 65 s on 16 vCPUs (AMD EPYC).", "Our DFT code, r²SCAN single point with band energies (4 atoms, 196 k-points, bands at 4 k-points): 8 s on 4 vCPUs (AMD EPYC).", "Our DFT code, r²SCAN DFPT Γ-point phonons, permittivity and Born charges with their ground state (4 atoms, 392 k-points, further k-points of its own for the field's response): 49 s on 16 vCPUs (AMD EPYC).", "pydefect, finite-size charge corrections, 8 runs: 2 s each on 4 vCPUs, summing to 16 s.", "Its runs, timed or not, include those on the perfect crystal, and the semilocal search for the defect's structures."]}}